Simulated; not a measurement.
{"formula": "CrTi2Te6", "space_group": "C2/m", "property": "one free layer's structure and bands, and the energy to peel it off the crystal", "method": {"name": "r²SCAN+rVV10", "program": "dft", "known_error": "Layers with moments or a Hubbard U are all but untested against measurement, and in our tests of r²SCAN+rVV10 on others its exfoliation energies lay within the wide scatter of measurements for three crystals and 35% under the one measurement for a fourth, and of gapless layers only graphene has been compared, whose work function it put 0.3 eV too low."}, "notes": ["The layer's values leave out spin–orbit coupling.", "The free layer keeps the order of spins that it has within the crystal, though the crystal as a whole is antiferromagnetic, and no other was tried.", "r²SCAN can give a metal moments that the real one lacks, so the layer's may be false, and so may the bands that it has with them.", "The shortest contact between the crystal's layers is Te–Te.", "The layer was relaxed with about 14 Å of vacuum between its images, keeping its symmetry, and wasn't tested for distortions or unstable vibrations. Its cell is converged to about 0.3% by its stress, with any steps made between relaxations in fixed cells.", "The space group and the ground state are the bulk crystal's, as are the sizes of the errors in the later notes, though their warnings about the method hold for the layer too.", "The remaining notes are on the crystal's structure and ground state.", "r²SCAN+rVV10 can give a metal moments that are too large, or that the real one lacks, and can choose the wrong order."], "caution": "The crystal's structure or ground state is in some doubt; see the notes after the results.", "values": {"exfoliation_energy_meV_per_Å2": 21.4, "exfoliation_energy_meV_per_atom": 88, "layer_band_gap_eV": 0.0, "layer_states_at_fermi_level_per_eV_per_atom": 0.18, "layer_work_function_eV": 5.17, "layer_magnetic_order": "ferromagnetic", "layer_net_moment_μB_per_formula_unit": 2.7, "layer_thickness_between_outermost_nuclei_Å": 3.45, "layer_strain_when_freed_percent": {"least": -1.5, "greatest": -1.1}, "layer_spacing_in_the_crystal_Å": 6.55, "shortest_contact_between_layers_Å": 3.86}, "structure": {"free_layer": {"layer_group_in_its_standard_setting": "c2/m11", "cell": {"a": 3.764, "b": 9.791, "gamma": 101.08}, "columns": ["element", "x", "y", "height_Å", "moment_within_its_sphere_μB"], "atoms": [["Cr", 0.0, 0.0, 0.0, 2.97], ["Ti", 0.6632, 0.3263, -0.016, 0.04], ["Ti", 0.3368, 0.6737, 0.016, 0.04], ["Te", 0.8899, 0.7798, -1.723, -0.06], ["Te", 0.2219, 0.4438, -1.703, -0.02], ["Te", 0.5526, 0.1051, -1.697, -0.1], ["Te", 0.4474, 0.8949, 1.697, -0.1], ["Te", 0.7781, 0.5562, 1.703, -0.02], ["Te", 0.1101, 0.2202, 1.723, -0.06]], "relaxed_in": "r²SCAN+rVV10"}, "bulk_crystal": {"cell": {"a": 14.576, "b": 3.809, "c": 9.264, "beta": 108.92}, "sites": [["Cr", "2a", 0, 0, 0], ["Ti", "4i", 0.3352, 0, 0.6718], ["Te", "4i", 0.0239, 0, 0.3049], ["Te", "4i", 0.3074, 0, 0.3595], ["Te", "4i", 0.362, 0, 0.9763]], "relaxed_in": "r²SCAN+rVV10", "starting_structure": "a calculated one from the Alexandria database"}}, "ground_state": {"method": "r²SCAN+rVV10", "program": "dft", "energy_above_hull_meV_per_atom": 3, "magnetic_order": "antiferromagnetic", "kind_of_order_is_decided_in_this_method": false}, "notes_on_the_results": {"notes": ["The remaining notes are on the crystal's structure and ground state.", "The magnetic order is undecided, since the lowest states are too close to rank with confidence."]}, "run_times": {"this_property": ["r²SCAN+rVV10 single point, 10 runs (spin-polarised): from 19 s (9 atoms, 90 k-points, cell with vacuum) to 5.6 min (18 atoms, 450 k-points) on 16 vCPUs, summing to 30 min.", "r²SCAN+rVV10 relaxation in a fixed cell, 5 runs (9 atoms, 90 k-points, spin-polarised, cell with vacuum): from 20 s (4 steps) to 85 s (5 steps) on 16 vCPUs, summing to 3.3 min.", "r²SCAN+rVV10 single point with band energies (9 atoms, 90 k-points, bands at 96 k-points, spin-polarised, cell with vacuum): 30 s on 16 vCPUs (AMD EPYC).", "Together these used 9.2 vCPU-hours."]}}